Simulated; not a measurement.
{"property": "capture of carriers at a defect's level", "host": "silicon", "formula": "Si", "space_group": "Fd-3m", "defect": "B on a site of Si next to N on a site of Si", "symbol": "B_Si–N_Si", "level": "(0/-1)", "series": ["Capture at the levels of B_Si–N_Si in silicon", "Capture at the (0/-1) level of B_Si in silicon, alone and with a neighbouring defect", "Capture at the (0/-1) level of N_Si in silicon, alone and with a neighbouring defect"], "method": "Every value is calculated by DFT, and not measured, in our plane-wave PAW DFT code. Each is under its method's name: the screened hybrid HSE06; DD-r²SCAN, which is r²SCAN with a share of 1/ε∞ = 0.089 of unscreened exact exchange; the middle-range hybrid HISS; or plain r²SCAN, whose gap is too narrow. The cell has 216 sites, on r²SCAN's lattice, with a shifted 2×2×2 k-mesh and smooth cutoffs centred on 480 eV (HSE06 and HISS) and 510 eV (DD-r²SCAN and r²SCAN). Each charge's start came from a search of many sites, shapes and spins in r²SCAN and HSE06, on an earlier build. HSE06 relaxed those starts. To find two states that a downhill path joins, one charge's structure is then given the other charge and relaxed. Each method relaxed both states at those spins, and followed each along the line through the minima, with closed shells kept unpolarised. Lower electronic states were searched for at both minima's structures, and not at the other points. The points take a looser SCF tolerance than the default, which moved a test's energy by under 0.2 meV. Where the carrier leaves its orbital on the defect, the difference of the two curves is extended as a straight line. Levels have Kumagai and Oba's correction (Phys. Rev. B 89, 195205), and count from that method's own band edges. Cross-sections follow Alkauskas, Yan and Van de Walle (Phys. Rev. B 90, 075202), on each method's anharmonic curves. All take HSE06's electron–phonon coupling with the bands within 26 meV of the edge, uncorrected for the cell's charge, and a point charge's Sommerfeld factor at HSE06's harmonic mean mass. That analysis is by our own code. There is no spin–orbit coupling, dispersion term, vibrational entropy or narrowing of the gap by vibrations.", "lab_check": {"result": "This kind missed most of the marks that were set before it was compared with measurements. Only its levels passed. The figures are HSE06's, mostly for Si, Ge and GaN, and no gate oxide or silicon nitride was checked.", "levels": "Passed in HSE06 and DD-r²SCAN, and missed in the other two. 55 of 57 were found, and missed by 0.13 eV on average (10% of the gap), and by up to 0.67. DD-r²SCAN's missed by 0.13, HISS's by 0.18 and r²SCAN's by 0.28. Differences within a host missed by 0.14 eV, which is 90% of their mean size, though those over 0.2 eV had the right sign in 93% of pairs. The only three in oxides (Ga₂O₃ and ZnO) were all about 0.4 eV too shallow (34 to 71% of their depth). HSE06's gaps of GaN and AlN are 8% too narrow, and the other hybrids' 5 to 16% too wide. Oxides' gaps may be further off.", "relaxation_energies": "Missed. 20 were too large by 0.17 eV on average (53% of the measured mean), as an offset and not a factor, and the other hybrids' were larger still. In GaN about 0.07 eV of that comes from how the measured ones are defined. Changes within a host were good to 28%, and those over 0.1 eV had the right sign in 96% of pairs. Ten phonon energies were 37% too low, largely as they leave out the ions beyond the cell.", "light": "Missed. All 16 energies were too low, by 0.45 eV on average (17%; DD-r²SCAN's missed by 12% and HISS's by 11%) and by up to 1.3 in ZnO, though changes over 0.2 eV within a host all had the right sign. Ten widths in GaN were within 11% on average, but their order was unreliable.", "cross_sections": "Missed badly. 30 of 44 got a value. The 16 that release under three times their relaxation energy were off by a median factor of 10, and by up to 10⁵. The other 14 were off by a median factor of about 6,000, and by up to 10¹⁰ or more, nearly all too low, as were all 7 at attractive centres.", "barriers": "Missed. The cross-sections' own had a value for only 11, which missed by 0.02 eV on average, or as much as their size. Of the 16 classical barriers on the curves, 8 were under 0.1 eV, and the rest were 0.12 to 2.3 eV. So a high barrier or a small cross-section here doesn't show that the real capture is slow."}, "known_error": "A random sample, of 69 levels of 25 defects, was repeated in HSE06 in a cell about twice as large, at one k-point. In gaps over 2 eV the levels moved by 0.3% of the gap on average, the relaxation energies by 1.5% of their mean and the barriers by 5% of theirs. In narrower gaps those were 1.3%, 7% and 27%, the last mostly in a few cases. Cross-sections typically moved under twofold, but at worst by over 10⁵ (in Ge). By the later, fuller set of those repeats, about one in nine distances between the minima, and one in seven Huang–Rhys factors, moved by 10% or more. Searching 26 crossings in all coordinates changed their barriers by about 20% of their mean, and lowered 5 by over 0.1 eV. In a small cell, VASP's HSE06 repeated 172 sums of the two relaxation energies to 0.3% of their mean in the wider gaps, and to 0.5% in the narrower. In one more it ended in another electronic state, and was 55% higher. A barrier that rests on an extended curve is rough. Searching 61 defects again, with three times the random moves, found a lower state at 7 of their 183 stable charges (4%).", "definitions": "Q is the mass-weighted distance along the straight line from the higher charge's minimum (x = 0) to the lower's (x = 1). A charge's relaxation energy is its energy at the other's structure above its own minimum. Its phonon energy is from the cell's curvature along Q about that minimum, and its Huang–Rhys factor counts the phonons in its relaxation. A barrier on the curves is the least classical energy at which the two states meet, with the carrier at its band's edge. Tunnelling or a crossing off the line can make a real activation energy far lower, and a repulsive centre's field adds to it. Marcus's is (released − λ)²/4λ, for the mean relaxation energy λ, where the two are within twofold. A capture is inverted if it releases more than the final charge's relaxation energy. Light's energies are vertical ones, between the level and that band's edge. They're given where they lie in the gap and both charges keep the carrier on the defect, and don't show that it glows. A width is at half height, for a Gaussian. It takes one vibration along the line for all those in the cell, and so is narrower than they would give wherever soft and stiff ones both take part. A cross-section is for direct capture by many phonons alone, into one final structure, and is the coefficient over √(3kT/m), with the density-of-states mass. It leaves out capture through excited or hydrogen-like states, other vibrations, Auger capture and light, so a real one can be far larger. The carrier is taken to be in its band, though many oxides trap holes by themselves. A host's atom between the sites, with an empty site beside it, has sometimes just swung aside by about 1 Å, with its bonds whole. A small v is a vacancy.", "band_gap_eV": {"HSE06": 1.14, "DD-r²SCAN": 1.15, "HISS": 1.42, "r²SCAN": 0.77}, "level_above_valence_band_eV": {"HSE06": 0.98, "DD-r²SCAN": 0.88, "HISS": 1.21, "r²SCAN": 0.66}, "distance_between_the_minima_u½Å": {"HSE06": 0.74, "DD-r²SCAN": 0.73, "HISS": 0.78, "r²SCAN": 0.66}, "longest_move_of_an_atom_Å": {"HSE06": 0.07, "DD-r²SCAN": 0.08, "HISS": 0.08, "r²SCAN": 0.07}, "states": [{"charge": 0, "net_spin_μB": 0, "structure_in_HSE06": "One N lies 0.54 Å from a 4-fold site of Si, with 3 Si at 1.84 Å. One B lies 0.60 Å from a 4-fold site of Si, with 3 Si at 2.03 Å. Those two atoms are 3.50 Å apart.", "relaxation_energy_eV": {"HSE06": 0.08, "DD-r²SCAN": 0.08, "HISS": 0.1, "r²SCAN": 0.06}, "phonon_energy_meV": {"HSE06": 35, "DD-r²SCAN": 36, "HISS": 38, "r²SCAN": 35}, "Huang_Rhys_factor": {"HSE06": 2.3, "DD-r²SCAN": 2.3, "HISS": 2.7, "r²SCAN": 1.8}}, {"charge": -1, "net_spin_μB": 1, "structure_in_HSE06": "One N lies 0.59 Å from a 4-fold site of Si, with 3 Si at 1.83 Å. One B lies 0.52 Å from a 4-fold site of Si, with 3 Si at 2.01 Å. Those two atoms are 3.47 Å apart.", "relaxation_energy_eV": {"HSE06": 0.07, "DD-r²SCAN": 0.07, "HISS": 0.09, "r²SCAN": 0.05}, "phonon_energy_meV": {"HSE06": 32, "DD-r²SCAN": 33, "HISS": 34, "r²SCAN": 32}, "Huang_Rhys_factor": {"HSE06": 2.1, "DD-r²SCAN": 2.1, "HISS": 2.5, "r²SCAN": 1.6}}], "electron_capture": {"reaction": "B_Si–N_Si(0) + e⁻ → B_Si–N_Si(-1)", "centre": "neutral", "energy_released_eV": {"HSE06": 0.16, "DD-r²SCAN": 0.27, "HISS": 0.21, "r²SCAN": 0.11}, "barrier_on_the_curves_eV": {"HSE06": 0.05, "DD-r²SCAN": 0.36, "HISS": 0.07, "r²SCAN": 0.03}, "Marcus's_barrier_eV": {"HSE06": 0.03, "DD-r²SCAN": 0.12, "HISS": 0.04, "r²SCAN": 0.01}, "emitted_light_eV": {"HSE06": 0.1, "DD-r²SCAN": 0.2, "HISS": 0.13, "r²SCAN": 0.06}, "its_width_at_0_K_eV": {"DD-r²SCAN": 0.1}, "absorbed_light_that_frees_the_carrier_eV": {"HSE06": 0.24, "DD-r²SCAN": 0.35, "HISS": 0.31, "r²SCAN": 0.18}, "direct_multiphonon_cross_section_at_300_K_cm²": {"HSE06": 1.4e-14, "DD-r²SCAN": 7e-16, "HISS": 9.7e-15, "r²SCAN": 1.9e-14}, "its_range_among_the_hybrids_in_decades": 1.3, "in_HSE06": {"coupling_eV_per_u½Å": 0.051, "coupling_taken_at": "B_Si–N_Si(-1)", "Sommerfeld_factor_at_300_K": 1.0, "coefficient_at_300_K_cm³_per_s": 2.9e-07, "cross_section_cm²": {"150 K": 1.5e-14, "450 K": 1.4e-14}, "its_activation_energy_near_300_K_eV": 0.0}}, "hole_capture": {"reaction": "B_Si–N_Si(-1) + h⁺ → B_Si–N_Si(0)", "centre": "attractive", "energy_released_eV": {"HSE06": 0.98, "DD-r²SCAN": 0.88, "HISS": 1.21, "r²SCAN": 0.66}, "barrier_rests_on_an_extended_curve_in": "HSE06, DD-r²SCAN, HISS and r²SCAN", "barrier_on_the_curves_eV": {"HSE06": 1.9, "DD-r²SCAN": 1.35, "HISS": 2.26, "r²SCAN": 0.99}, "Marcus's_barrier_eV": {"HSE06": "over 2.5", "DD-r²SCAN": 2.18, "HISS": "over 2.5", "r²SCAN": 1.57}, "emitted_light_eV": {"HSE06": 0.9, "DD-r²SCAN": 0.8, "HISS": 1.11, "r²SCAN": 0.6}, "its_width_at_0_K_eV": {"HSE06": 0.13, "DD-r²SCAN": 0.13, "HISS": 0.15, "r²SCAN": 0.12}, "absorbed_light_that_frees_the_carrier_eV": {"HSE06": 1.05, "DD-r²SCAN": 0.95, "HISS": 1.3, "r²SCAN": 0.71}, "doubts_on_the_cross_section": "In HSE06 the capture releases over three times its relaxation energy, where one vibration gives far too little, and other routes usually take over. An attractive centre often captures much faster through its hydrogen-like states.", "direct_multiphonon_cross_section_at_300_K_cm²": {"HSE06": "under 1e-24", "DD-r²SCAN": "under 1e-24", "HISS": "under 1e-24", "r²SCAN": 7.3e-22}, "in_HSE06": {"coupling_eV_per_u½Å": 0.017, "coupling_taken_at": "B_Si–N_Si(0)", "Sommerfeld_factor_at_300_K": 6.9}}, "agreement_between_methods": {"the_level_lies": {"in the gap's upper half": "HSE06, DD-r²SCAN, HISS and r²SCAN"}, "the_lower_barrier_on_the_curves_is": {"the electron's": "HSE06, DD-r²SCAN, HISS and r²SCAN"}, "the_electron's_capture_is": {"inverted": "HSE06, DD-r²SCAN, HISS and r²SCAN"}, "the_hole's_capture_is": {"inverted": "HSE06, DD-r²SCAN, HISS and r²SCAN"}, "range_of_λ_among_the_hybrids_as_percent_of_its_mean": 26}, "atoms_in_HSE06": {"orbital_that_takes_the_carrier": "By Löwdin's projections at x = 0.5 and one k-point, which can make like atoms differ, it has 47% on B1 (mostly p), and 8% on the half of the atoms that is furthest from the defect.", "bonds_and_near_distances_that_change_most_Å_from_0_to_-1": ["Si6–B1 2.035 → 2.006", "Si5–B1 2.035 → 2.006", "Si4–B1 2.035 → 2.006", "Si7–Si4 2.380 → 2.360", "Si8–Si6 2.379 → 2.360", "Si9–Si5 2.379 → 2.360"], "columns": "atom | place at x = 0, in Å from the defect's middle | move to x = 1, in Å | moments at x = 0 and 1, in μB", "nearest_atoms": ["N1 | -1.01 -1.01 -1.01 | -0.03 -0.03 -0.03 | 0.00 0.02", "B1 | 1.01 1.01 1.01 | -0.04 -0.04 -0.04 | 0.00 0.36", "Si1 | 0.31 -1.91 -1.91 | 0.00 0.00 0.00 | 0.00 0.01", "Si2 | -1.91 -1.91 0.31 | 0.00 0.00 0.00 | 0.00 0.01", "Si3 | -1.91 0.32 -1.91 | 0.00 0.00 0.00 | 0.00 0.01", "Si4 | 1.95 -0.53 1.95 | -0.02 0.03 -0.02 | 0.00 0.06", "Si5 | 1.96 1.96 -0.53 | -0.02 -0.02 0.03 | 0.00 0.06", "Si6 | -0.53 1.96 1.96 | 0.03 -0.02 -0.02 | 0.00 0.06", "Si7 | 3.40 0.70 3.40 | -0.01 -0.03 -0.01 | 0.00 0.04", "Si8 | 0.70 3.40 3.40 | -0.03 -0.01 -0.01 | 0.00 0.04", "Si9 | 3.40 3.40 0.70 | -0.01 -0.01 -0.03 | 0.00 0.04"]}, "curves_in_HSE06": {"columns": "x | Q in u½Å | the cell's energy in eV above its own minimum, of B_Si–N_Si(0) | of B_Si–N_Si(-1). Brackets mark a point that the curve leaves out, as one charge's electrons are changing their state there or before it, and a dash one that wasn't obtained.", "points": ["-5.66 | -4.17 | 2.589 | (2.897)", "-4.14 | -3.05 | 1.395 | (1.713)", "-2.71 | -1.99 | 0.600 | 0.889", "-1.32 | -0.97 | 0.142 | 0.349", "0.00 | 0.00 | 0.000 | 0.066", "0.25 | 0.18 | 0.005 | 0.037", "0.50 | 0.37 | 0.020 | 0.017", "0.75 | 0.55 | 0.045 | 0.004", "1.00 | 0.74 | 0.080 | 0.000", "2.45 | 1.81 | 0.471 | 0.141", "3.99 | 2.94 | 1.209 | 0.599", "5.58 | 4.11 | 2.261 | 1.392", "7.29 | 5.37 | (3.633) | 2.586"]}, "host_crystal": {"primitive_cell_Å": ["0.0000 2.7221 -2.7221", "-2.7221 -2.7221 0.0000", "0.0000 2.7221 2.7221"], "supercell_matrix": [[-3, -6, -3], [-3, 0, 3], [-3, 0, -3]], "nearest_image_Å": 16.3, "means_over_directions_in_HSE06": {"optical_permittivity": 11.22, "static_permittivity": 11.2}, "masses_of_one_band_and_valley_in_HSE06": {"electron": {"density_of_states": 0.32, "harmonic_mean": 0.26}, "hole": {"density_of_states": 0.57, "harmonic_mean": 0.22}}}, "run_times": ["HSE06 relaxation and search for lower electronic states in our DFT code, 3 runs (216 atoms): 40 to 73 s each on one H100.", "HSE06 in our DFT code: both charges' relaxations, the points of both curves, and the searches for lower electronic states (216 atoms): 569 s on one H100.", "HSE06 relaxation of the perfect supercell, and band edges in the primitive cell, in our DFT code (216 atoms): 28 s on one H200.", "HSE06 electron–phonon couplings with the band edges in our DFT code (216 atoms): 576 s on one H100.", "DD-r²SCAN in our DFT code: both charges' relaxations, the points of both curves, and the searches for lower electronic states (216 atoms): 735 s on one H100.", "DD-r²SCAN relaxation of the perfect supercell, and band edges in the primitive cell, in our DFT code (216 atoms): 21 s on one H200.", "HISS in our DFT code: both charges' relaxations, the points of both curves, and the searches for lower electronic states (216 atoms): 656 s on one H100.", "HISS relaxation of the perfect supercell, and band edges in the primitive cell, in our DFT code (216 atoms): 29 s on one H200.", "r²SCAN in our DFT code: both charges' relaxations, the points of both curves, and the searches for lower electronic states (216 atoms): 4,302 s on 32 vCPUs (AMD EPYC 9755).", "r²SCAN relaxation of the perfect supercell, and band edges in the primitive cell, in our DFT code (216 atoms): 48 s on 32 vCPUs (AMD EPYC)."]}